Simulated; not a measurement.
{"formula": "C15H17N3", "space_group": "P-1", "property": "spin–orbit splittings at the band edges", "method": {"name": "r²SCAN with spin–orbit coupling", "program": "dft", "known_error": "In our tests on 11 semiconductors with no atom heavier than tellurium, r²SCAN's split-off energies were typically 5% under the measured ones (in Carrier and Wei, arXiv:cond-mat/0403409), while its gaps are usually too narrow, and its spin splittings have had only one test against measurement (Sakano et al., arXiv:1205.3005)."}, "notes": ["The bands, and so the gap, were made self-consistent with spin–orbit coupling, with no atom moved.", "The crystal has an inversion, which with time reversal keeps every level twofold, so no band's spins are split.", "Coordinates of k are in the reciprocal axes of the conventional cell.", "The remaining notes are on the crystal's structure and ground state.", "In a crystal of molecules, the gap in r²SCAN+rVV10 was typically 35 to 45% narrower than by G₀W₀ in our tests."], "structure": {"cell": {"a": 8.848, "b": 8.836, "c": 9.183, "alpha": 81.34, "beta": 74.65, "gamma": 61.95}, "sites": [["C", "2i", 0.0347, 0.2738, 0.4186], ["C", "2i", 0.0412, 0.2617, 0.0413], ["C", "2i", 0.1297, 0.8382, 0.661], ["C", "2i", 0.156, 0.314, 0.7695], ["C", "2i", 0.1761, 0.2075, 0.8993], ["C", "2i", 0.2009, 0.75, 0.135], ["C", "2i", 0.2217, 0.6059, 0.071], ["C", "2i", 0.2917, 0.2731, 0.6415], ["C", "2i", 0.3008, 0.7308, 0.2366], ["C", "2i", 0.334, 0.0579, 0.8978], ["C", "2i", 0.3414, 0.4426, 0.1112], ["C", "2i", 0.4208, 0.5682, 0.2766], ["C", "2i", 0.4396, 0.4247, 0.2137], ["C", "2i", 0.4486, 0.125, 0.6414], ["C", "2i", 0.4697, 0.0175, 0.7697], ["H", "2i", 0.0378, 0.9702, 0.6345], ["H", "2i", 0.0674, 0.6805, 0.4785], ["H", "2i", 0.0364, 0.4322, 0.7706], ["H", "2i", 0.0967, 0.3589, 0.3856], ["H", "2i", 0.1097, 0.8771, 0.1025], ["H", "2i", 0.1356, 0.1451, 0.4423], ["H", "2i", 0.1835, 0.841, 0.7541], ["H", "2i", 0.1974, 0.5604, 0.8646], ["H", "2i", 0.2369, 0.7873, 0.5621], ["H", "2i", 0.2758, 0.3591, 0.5429], ["H", "2i", 0.2862, 0.8446, 0.2817], ["H", "2i", 0.3502, 0.9764, 0.9989], ["H", "2i", 0.3553, 0.3315, 0.0618], ["H", "2i", 0.4058, 0.095, 0.2286], ["H", "2i", 0.445, 0.9064, 0.4583], ["H", "2i", 0.4681, 0.7029, 0.7559], ["H", "2i", 0.5001, 0.5538, 0.3548], ["N", "2i", 0.0438, 0.7264, 0.7018], ["N", "2i", 0.095, 0.2114, 0.1668], ["N", "2i", 0.1284, 0.6229, 0.9629]], "relaxed_in": "r²SCAN+rVV10", "starting_structure": "a measured one from the Crystallography Open Database"}, "values": {"r²SCAN_gap_without_the_coupling_eV": 2.66, "r²SCAN_gap_with_the_coupling_eV": 2.66, "valence_top_at": "near k = (−0.35, 0.21, 0.27)", "conduction_bottom_at": "near k = (0.33, 0.63, 0.25)", "valence_spin_splitting_meV": 0, "valence_spin_splitting_coefficient_α_eV_Å": 0, "conduction_spin_splitting_meV": 0, "conduction_spin_splitting_coefficient_α_eV_Å": 0}, "ground_state": {"method": "r²SCAN+rVV10", "program": "dft", "energy_above_hull_meV_per_atom": 191, "magnetic_order": "none"}, "notes_on_the_results": {"notes": ["Without the coupling, neither edge is a threefold level that lies clear of the other bands, so no split-off energy is given.", "The remaining notes are on the crystal's structure and ground state.", "Its volume ends 6% smaller than in the measured structure from which it began. The calculation leaves out thermal and zero-point expansion."]}, "run_times": {"this_property": ["r²SCAN single point, 2 runs (70 atoms): 17 s (3×3×3 k-mesh) and 32 s (80 k-points) on 16 vCPUs (Intel Xeon).", "r²SCAN single point with band energies, 3 runs (70 atoms, 3×3×3 k-mesh): from 19 s (bands at 108 k-points) to 35 s (bands at 45 k-points) on 16 vCPUs, summing to 77 s.", "r²SCAN+SOC single point with band energies (70 atoms, 3×3×3 k-mesh, with a search for the band edges over many further k-points): 19 s on 16 vCPUs (AMD EPYC).", "Together these used 39 vCPU-minutes."]}}